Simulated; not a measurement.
{"formula": "CaBi2O4", "space_group": "R-3m", "property": "one free layer's structure and bands, and the energy to peel it off the crystal", "method": {"name": "r²SCAN+rVV10, with HSE06 for the gap that is marked so", "program": "dft", "known_error": "In our tests its exfoliation energies lay within the wide scatter of measurements for three crystals and 35% under the one measurement for a fourth, the gaps of 11 monolayers were on average a fifth narrower than tunnelling spectra give on a substrate (which itself narrows them), and the ionisation energies of three dichalcogenides were within 0.15 eV of the usual values on a substrate, so that with the narrow gaps their affinities came out 0.4 to 0.6 eV too large, while wide-gap BN's ionisation energy was 1.5 eV too small. Those tests were all without HSE06."}, "notes": ["The layer's other figures leave out spin–orbit coupling.", "The layer was relaxed with about 14 Å of vacuum between its images, keeping its symmetry, and wasn't tested for distortions or unstable vibrations. Its cell is converged to about 0.3% by its stress, with any steps made between relaxations in fixed cells.", "The space group and the ground state are the bulk crystal's, as are the sizes of the errors in the later notes, though their warnings about the method hold for the layer too.", "The remaining notes are on the crystal's structure and ground state.", "Without spin–orbit coupling, a wide gap in r²SCAN+rVV10 of an oxide of Bi is typically within about 10% of the measured edge of absorption."], "caution": "Some of these results are doubtful; see the notes after them.", "values": {"exfoliation_energy_meV_per_Å2": 17.5, "exfoliation_energy_meV_per_atom": 33, "exfoliation_energy_from_a_better_stacking_meV_per_Å2": 22.2, "layer_band_gap_eV": 3.32, "layer_gap_is_direct": false, "layer_least_direct_gap_eV": 3.48, "layer_valence_top_at": "a point 0.9 of the way from Γ to K", "layer_conduction_bottom_at": "M", "layer_band_gap_hse06_eV": 3.91, "layer_band_gap_with_spin_orbit_eV": 3.16, "layer_ionisation_energy_eV": 4.77, "layer_electron_affinity_eV": 1.44, "layer_magnetic_order": "none", "layer_thickness_between_outermost_nuclei_Å": 5.93, "layer_strain_when_freed_percent": 0.0, "layer_spacing_in_the_crystal_Å": 9.59, "shortest_contact_between_layers_Å": 3.76}, "structure": {"free_layer": {"layer_group_in_its_standard_setting": "p-3m1", "cell": {"a": 3.912, "b": 3.912, "gamma": 120.0}, "columns": ["element", "x", "y", "height_Å"], "atoms": [["Ca", 0.0, 0.0, 0.0], ["Bi", 0.3333, 0.6667, -2.967], ["Bi", 0.6667, 0.3333, 2.967], ["O", 0.0, 0.0, -2.847], ["O", 0.3333, 0.6667, -0.967], ["O", 0.6667, 0.3333, 0.967], ["O", 0.0, 0.0, 2.847]], "relaxed_in": "r²SCAN+rVV10"}, "bulk_crystal": {"cell": {"a": 3.912, "c": 28.759}, "sites": [["Ca", "3a", 0, 0, 0], ["Bi", "6c", 0, 0, 0.2301], ["O", "6c", 0, 0, 0.0994], ["O", "6c", 0, 0, 0.2997]], "relaxed_in": "r²SCAN+rVV10", "starting_structure": "a calculated one from the Alexandria database"}}, "ground_state": {"method": "r²SCAN+rVV10", "program": "dft", "energy_above_hull_meV_per_atom": 99, "magnetic_order": "none"}, "notes_on_the_results": {"notes": ["By an estimate from runs of rigid layers, the crystal would gain 4.7 meV/Å² by sliding its layers to another stacking.", "Where the edges lie is less sure than the gap, since other valleys may come close.", "In HSE06, by the DFT code, at the same positions and without spin–orbit coupling, the layer's gap is 3.91 eV, indirect by 0.30 eV. The crystal's gap in HSE06 is 3.21 eV.", "In the DFT code's r²SCAN+rVV10, the layer's gap is 3.16 eV with spin–orbit coupling and 3.32 eV without.", "The shortest contact between the crystal's layers is Bi–O, which may be partly a chemical bond, unlike those in the van der Waals crystals of our tests.", "The remaining notes are on the crystal's structure and ground state.", "The crystal lies 99 meV per atom above another structure of this formula, one from the Materials Project in space group C2/c."]}, "run_times": {"this_property": ["r²SCAN+rVV10 single point, 23 runs (7 atoms): from 6 s to 11 s (both of those: 108 k-points) on 4 vCPUs (AMD EPYC), summing to 3.3 min.", "r²SCAN+rVV10 relaxation in a fixed cell, 2 runs (7 atoms, 36 k-points, cell with vacuum, 5 steps): 9 to 10 s each on 4 vCPUs (AMD EPYC).", "r²SCAN+rVV10 single point with band energies, 6 runs (7 atoms, 36 k-points, cell with vacuum): from 7 s (bands at 12 k-points) to 16 s (bands at 56 k-points) on 4 vCPUs (AMD EPYC), summing to 63 s.", "HSE06 single point with band energies, 2 runs (7 atoms): 12 s (25 k-points, bands at 5 k-points, cell with vacuum) and 15 s (100 k-points, bands at 4 k-points) on 16 vCPUs (AMD EPYC).", "r²SCAN+rVV10+SOC single point with band energies, 2 runs (7 atoms, 25 k-points, cell with vacuum): 8 s (bands at 12 k-points) and 36 s (with a search for the band edges over many further k-points) on 16 vCPUs (AMD EPYC).", "Together these used 37 vCPU-minutes."]}}